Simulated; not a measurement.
{"series": "A molecule breaks one of a surface atom's bonds (the etchant: H₂O; the proton's relay: none; the atom's end groups: F₂; the atom's bonds to the solid: 2; the kind of bond: one to the solid)", "what_changes": "the surface and its site", "about": "These values are gathered from the members' own records, and the series may have further members that aren't given here. A pair of members is compared in the methods that have both. The methods disagree on it if two put it in opposite orders, each by more than any stated margin, and it's otherwise too close to tell if one is within that margin. Signs are counted likewise. A percentage is null where the mean size is within the margin. Agreement between methods doesn't show that they're right.", "quantities": [{"quantity": "the barrier from the lowest earlier minimum on the surface to the saddle, in eV", "methods_and_checks": ["Plane-wave PAW DFT on slabs in the DFT code, with no zero-point terms. A learned potential proposed the structures, r²SCAN+rVV10 converged them, and any other method is a single point on those. Where 17 saddles from the same search were set against experiments, mostly for small molecules on silicon and metals, r²SCAN+rVV10's energy from the gas was off by 0.38 eV on average (70% of their mean size), and too low in 16. Against seven measured activation energies of eliminations from silanes, halodisilanes and germanes in the gas, r²SCAN+rVV10 with zero-point terms was off by 0.18 eV on average (8%), and missed our mark on the changes between like reactions (0.28 eV off, or about 100% of their mean size). On those molecules ωB97M-V (7%) and CCSD(T) (5%) met our marks. The highest step of one atom's removal didn't predict the measured activation energies of eight whole etches of Si and SiO₂, and missed our mark. Three of those, all by halogens or their atoms, had a stage for which no path to a stable product was found, and the other five were off by 0.8 eV on average (about 80%). RPBE has no dispersion term, so can put a state that dispersion binds, as it does a large adsorbed molecule, far too high. The methods' agreement is therefore also counted without it. A value “on a cluster” is a hybrid's on the slab, corrected to the named method on a cluster that is cut from it, and so isn't independent of that hybrid's."], "members": [{"member": "amorphous SiO₂ with 4.1 OH per nm²; site 2; (*O)₂SiF₂; bond to *O (a back bond)", "note": "Its own record lists a doubt.", "r²SCAN+rVV10": 1.44, "CCSD(T) on a cluster": 1.61, "HSE06-D3(BJ)": 1.39, "rev-vdW-DF2": 1.35, "RPBE": 1.41, "ωB97M-V": 1.52}, {"member": "α-quartz SiO₂(0001) with 9.7 geminal silanols per nm²; site 1; (*O)₂SiF₂; bond to *O (a back bond)", "r²SCAN+rVV10": 1.39, "CCSD(T) on a cluster": 1.61, "HSE06-D3(BJ)": 1.48, "rev-vdW-DF2": 1.37, "RPBE": 1.7, "ωB97M-V": 1.49}], "agreement": {"margin": 0.03, "all methods but CCSD(T) on a cluster and RPBE": {"on_each_member's_sign": {"agree": 2, "disagree": 0}, "on_each_pair's_order": {"agree": 0, "disagree": 1}}, "all methods": {"on_each_member's_sign": {"agree": 2, "disagree": 0}, "on_each_pair's_order": {"agree": 0, "disagree": 1}}, "HSE06-D3(BJ) against r²SCAN+rVV10": {"on_each_member's_sign": {"agree": 2, "disagree": 0}, "on_each_pair's_order": {"agree": 0, "disagree": 1}, "mean_difference": 0.02, "mean_absolute_difference_as_percent_of_the_mean_size": 4.9, "mean_absolute_difference_in_changes_between_members_as_percent_of_their_mean_size": 280.0}, "rev-vdW-DF2 against r²SCAN+rVV10": {"on_each_member's_sign": {"agree": 2, "disagree": 0}, "on_each_pair's_order": {"agree": 0, "disagree": 0, "too_close_to_tell": 1}, "mean_difference": -0.055, "mean_absolute_difference_as_percent_of_the_mean_size": 3.9, "mean_absolute_difference_in_changes_between_members_as_percent_of_their_mean_size": 140.0}, "ωB97M-V against r²SCAN+rVV10": {"on_each_member's_sign": {"agree": 2, "disagree": 0}, "on_each_pair's_order": {"agree": 0, "disagree": 0, "too_close_to_tell": 1}, "mean_difference": 0.09, "mean_absolute_difference_as_percent_of_the_mean_size": 6.4, "mean_absolute_difference_in_changes_between_members_as_percent_of_their_mean_size": 40.0}, "CCSD(T) on a cluster against r²SCAN+rVV10": {"on_each_member's_sign": {"agree": 2, "disagree": 0}, "on_each_pair's_order": {"agree": 0, "disagree": 0, "too_close_to_tell": 1}, "mean_difference": 0.195, "mean_absolute_difference_as_percent_of_the_mean_size": 13.8, "mean_absolute_difference_in_changes_between_members_as_percent_of_their_mean_size": 100.0}, "RPBE against r²SCAN+rVV10": {"on_each_member's_sign": {"agree": 2, "disagree": 0}, "on_each_pair's_order": {"agree": 0, "disagree": 1}, "mean_difference": 0.14, "mean_absolute_difference_as_percent_of_the_mean_size": 12.0, "mean_absolute_difference_in_changes_between_members_as_percent_of_their_mean_size": 680.0}}}, {"quantity": "the largest rise on the whole way from the reactants to the products, any desorption included, in eV", "methods_and_checks": ["Plane-wave PAW DFT on slabs in the DFT code, with no zero-point terms. A learned potential proposed the structures, r²SCAN+rVV10 converged them, and any other method is a single point on those. Where 17 saddles from the same search were set against experiments, mostly for small molecules on silicon and metals, r²SCAN+rVV10's energy from the gas was off by 0.38 eV on average (70% of their mean size), and too low in 16. Against seven measured activation energies of eliminations from silanes, halodisilanes and germanes in the gas, r²SCAN+rVV10 with zero-point terms was off by 0.18 eV on average (8%), and missed our mark on the changes between like reactions (0.28 eV off, or about 100% of their mean size). On those molecules ωB97M-V (7%) and CCSD(T) (5%) met our marks. The highest step of one atom's removal didn't predict the measured activation energies of eight whole etches of Si and SiO₂, and missed our mark. Three of those, all by halogens or their atoms, had a stage for which no path to a stable product was found, and the other five were off by 0.8 eV on average (about 80%). RPBE has no dispersion term, so can put a state that dispersion binds, as it does a large adsorbed molecule, far too high. The methods' agreement is therefore also counted without it. A value “on a cluster” is a hybrid's on the slab, corrected to the named method on a cluster that is cut from it, and so isn't independent of that hybrid's."], "members": [{"member": "amorphous SiO₂ with 4.1 OH per nm²; site 2; (*O)₂SiF₂; bond to *O (a back bond)", "note": "Its own record lists a doubt.", "r²SCAN+rVV10": 1.44, "CCSD(T) on a cluster": 1.61, "HSE06-D3(BJ)": 1.39, "rev-vdW-DF2": 1.35, "RPBE": 1.41, "ωB97M-V": 1.52}, {"member": "α-quartz SiO₂(0001) with 9.7 geminal silanols per nm²; site 1; (*O)₂SiF₂; bond to *O (a back bond)", "r²SCAN+rVV10": 1.39, "CCSD(T) on a cluster": 1.61, "HSE06-D3(BJ)": 1.48, "rev-vdW-DF2": 1.37, "RPBE": 1.7, "ωB97M-V": 1.49}], "agreement": {"margin": 0.03, "all methods but CCSD(T) on a cluster and RPBE": {"on_each_member's_sign": {"agree": 2, "disagree": 0}, "on_each_pair's_order": {"agree": 0, "disagree": 1}}, "all methods": {"on_each_member's_sign": {"agree": 2, "disagree": 0}, "on_each_pair's_order": {"agree": 0, "disagree": 1}}, "HSE06-D3(BJ) against r²SCAN+rVV10": {"on_each_member's_sign": {"agree": 2, "disagree": 0}, "on_each_pair's_order": {"agree": 0, "disagree": 1}, "mean_difference": 0.02, "mean_absolute_difference_as_percent_of_the_mean_size": 4.9, "mean_absolute_difference_in_changes_between_members_as_percent_of_their_mean_size": 280.0}, "rev-vdW-DF2 against r²SCAN+rVV10": {"on_each_member's_sign": {"agree": 2, "disagree": 0}, "on_each_pair's_order": {"agree": 0, "disagree": 0, "too_close_to_tell": 1}, "mean_difference": -0.055, "mean_absolute_difference_as_percent_of_the_mean_size": 3.9, "mean_absolute_difference_in_changes_between_members_as_percent_of_their_mean_size": 140.0}, "ωB97M-V against r²SCAN+rVV10": {"on_each_member's_sign": {"agree": 2, "disagree": 0}, "on_each_pair's_order": {"agree": 0, "disagree": 0, "too_close_to_tell": 1}, "mean_difference": 0.09, "mean_absolute_difference_as_percent_of_the_mean_size": 6.4, "mean_absolute_difference_in_changes_between_members_as_percent_of_their_mean_size": 40.0}, "CCSD(T) on a cluster against r²SCAN+rVV10": {"on_each_member's_sign": {"agree": 2, "disagree": 0}, "on_each_pair's_order": {"agree": 0, "disagree": 0, "too_close_to_tell": 1}, "mean_difference": 0.195, "mean_absolute_difference_as_percent_of_the_mean_size": 13.8, "mean_absolute_difference_in_changes_between_members_as_percent_of_their_mean_size": 100.0}, "RPBE against r²SCAN+rVV10": {"on_each_member's_sign": {"agree": 2, "disagree": 0}, "on_each_pair's_order": {"agree": 0, "disagree": 1}, "mean_difference": 0.14, "mean_absolute_difference_as_percent_of_the_mean_size": 12.0, "mean_absolute_difference_in_changes_between_members_as_percent_of_their_mean_size": 680.0}}}, {"quantity": "the saddle's energy from the gas, in eV", "methods_and_checks": ["Plane-wave PAW DFT on slabs in the DFT code, with no zero-point terms. A learned potential proposed the structures, r²SCAN+rVV10 converged them, and any other method is a single point on those. Where 17 saddles from the same search were set against experiments, mostly for small molecules on silicon and metals, r²SCAN+rVV10's energy from the gas was off by 0.38 eV on average (70% of their mean size), and too low in 16. Against seven measured activation energies of eliminations from silanes, halodisilanes and germanes in the gas, r²SCAN+rVV10 with zero-point terms was off by 0.18 eV on average (8%), and missed our mark on the changes between like reactions (0.28 eV off, or about 100% of their mean size). On those molecules ωB97M-V (7%) and CCSD(T) (5%) met our marks. The highest step of one atom's removal didn't predict the measured activation energies of eight whole etches of Si and SiO₂, and missed our mark. Three of those, all by halogens or their atoms, had a stage for which no path to a stable product was found, and the other five were off by 0.8 eV on average (about 80%). RPBE has no dispersion term, so can put a state that dispersion binds, as it does a large adsorbed molecule, far too high. The methods' agreement is therefore also counted without it. A value “on a cluster” is a hybrid's on the slab, corrected to the named method on a cluster that is cut from it, and so isn't independent of that hybrid's."], "members": [{"member": "amorphous SiO₂ with 4.1 OH per nm²; site 2; (*O)₂SiF₂; bond to *O (a back bond)", "note": "Its own record lists a doubt.", "r²SCAN+rVV10": 0.61, "CCSD(T) on a cluster": 0.86, "HSE06-D3(BJ)": 0.62, "rev-vdW-DF2": 0.58, "RPBE": 0.99, "ωB97M-V": 0.75}, {"member": "α-quartz SiO₂(0001) with 9.7 geminal silanols per nm²; site 1; (*O)₂SiF₂; bond to *O (a back bond)", "r²SCAN+rVV10": 0.66, "CCSD(T) on a cluster": 0.93, "HSE06-D3(BJ)": 0.8, "rev-vdW-DF2": 0.71, "RPBE": 1.34, "ωB97M-V": 0.8}], "agreement": {"margin": 0.03, "all methods but CCSD(T) on a cluster and RPBE": {"on_each_member's_sign": {"agree": 2, "disagree": 0}, "on_each_pair's_order": {"agree": 1, "disagree": 0}}, "all methods": {"on_each_member's_sign": {"agree": 2, "disagree": 0}, "on_each_pair's_order": {"agree": 1, "disagree": 0}}, "HSE06-D3(BJ) against r²SCAN+rVV10": {"on_each_member's_sign": {"agree": 2, "disagree": 0}, "on_each_pair's_order": {"agree": 1, "disagree": 0}, "mean_difference": 0.075, "mean_absolute_difference_as_percent_of_the_mean_size": 11.8, "mean_absolute_difference_in_changes_between_members_as_percent_of_their_mean_size": 260.0}, "rev-vdW-DF2 against r²SCAN+rVV10": {"on_each_member's_sign": {"agree": 2, "disagree": 0}, "on_each_pair's_order": {"agree": 1, "disagree": 0}, "mean_difference": 0.01, "mean_absolute_difference_as_percent_of_the_mean_size": 6.3, "mean_absolute_difference_in_changes_between_members_as_percent_of_their_mean_size": 160.0}, "ωB97M-V against r²SCAN+rVV10": {"on_each_member's_sign": {"agree": 2, "disagree": 0}, "on_each_pair's_order": {"agree": 1, "disagree": 0}, "mean_difference": 0.14, "mean_absolute_difference_as_percent_of_the_mean_size": 22.0, "mean_absolute_difference_in_changes_between_members_as_percent_of_their_mean_size": 0.0}, "CCSD(T) on a cluster against r²SCAN+rVV10": {"on_each_member's_sign": {"agree": 2, "disagree": 0}, "on_each_pair's_order": {"agree": 1, "disagree": 0}, "mean_difference": 0.26, "mean_absolute_difference_as_percent_of_the_mean_size": 40.9, "mean_absolute_difference_in_changes_between_members_as_percent_of_their_mean_size": 40.0}, "RPBE against r²SCAN+rVV10": {"on_each_member's_sign": {"agree": 2, "disagree": 0}, "on_each_pair's_order": {"agree": 1, "disagree": 0}, "mean_difference": 0.53, "mean_absolute_difference_as_percent_of_the_mean_size": 83.5, "mean_absolute_difference_in_changes_between_members_as_percent_of_their_mean_size": 600.0}}}, {"quantity": "the adsorption energy, in eV", "methods_and_checks": ["Plane-wave PAW DFT on slabs in the DFT code, with no zero-point terms. A learned potential proposed the structures, r²SCAN+rVV10 converged them, and any other method is a single point on those. Where 17 saddles from the same search were set against experiments, mostly for small molecules on silicon and metals, r²SCAN+rVV10's energy from the gas was off by 0.38 eV on average (70% of their mean size), and too low in 16. Against seven measured activation energies of eliminations from silanes, halodisilanes and germanes in the gas, r²SCAN+rVV10 with zero-point terms was off by 0.18 eV on average (8%), and missed our mark on the changes between like reactions (0.28 eV off, or about 100% of their mean size). On those molecules ωB97M-V (7%) and CCSD(T) (5%) met our marks. The highest step of one atom's removal didn't predict the measured activation energies of eight whole etches of Si and SiO₂, and missed our mark. Three of those, all by halogens or their atoms, had a stage for which no path to a stable product was found, and the other five were off by 0.8 eV on average (about 80%). RPBE has no dispersion term, so can put a state that dispersion binds, as it does a large adsorbed molecule, far too high. The methods' agreement is therefore also counted without it. A value “on a cluster” is a hybrid's on the slab, corrected to the named method on a cluster that is cut from it, and so isn't independent of that hybrid's."], "members": [{"member": "amorphous SiO₂ with 4.1 OH per nm²; site 2; (*O)₂SiF₂; bond to *O (a back bond)", "note": "Its own record lists a doubt.", "r²SCAN+rVV10": -0.83, "CCSD(T) on a cluster": -0.76, "HSE06-D3(BJ)": -0.77, "rev-vdW-DF2": -0.76, "RPBE": -0.42, "ωB97M-V": -0.76}, {"member": "α-quartz SiO₂(0001) with 9.7 geminal silanols per nm²; site 1; (*O)₂SiF₂; bond to *O (a back bond)", "CCSD(T) on a cluster": -0.69, "HSE06-D3(BJ)": -0.67, "rev-vdW-DF2": -0.66, "RPBE": -0.36, "ωB97M-V": -0.68}]}, {"quantity": "the reaction energy, in eV", "methods_and_checks": ["Plane-wave PAW DFT on slabs in the DFT code, with no zero-point terms. A learned potential proposed the structures, r²SCAN+rVV10 converged them, and any other method is a single point on those. Where 17 saddles from the same search were set against experiments, mostly for small molecules on silicon and metals, r²SCAN+rVV10's energy from the gas was off by 0.38 eV on average (70% of their mean size), and too low in 16. Against seven measured activation energies of eliminations from silanes, halodisilanes and germanes in the gas, r²SCAN+rVV10 with zero-point terms was off by 0.18 eV on average (8%), and missed our mark on the changes between like reactions (0.28 eV off, or about 100% of their mean size). On those molecules ωB97M-V (7%) and CCSD(T) (5%) met our marks. The highest step of one atom's removal didn't predict the measured activation energies of eight whole etches of Si and SiO₂, and missed our mark. Three of those, all by halogens or their atoms, had a stage for which no path to a stable product was found, and the other five were off by 0.8 eV on average (about 80%). RPBE has no dispersion term, so can put a state that dispersion binds, as it does a large adsorbed molecule, far too high. The methods' agreement is therefore also counted without it. A value “on a cluster” is a hybrid's on the slab, corrected to the named method on a cluster that is cut from it, and so isn't independent of that hybrid's."], "members": [{"member": "amorphous SiO₂ with 4.1 OH per nm²; site 2; (*O)₂SiF₂; bond to *O (a back bond)", "note": "Its own record lists a doubt. It's to the lowest product found, which is at another bond or site than the path. The path's own is -0.24 eV in r²SCAN+rVV10.", "r²SCAN+rVV10": -0.4, "CCSD(T) on a cluster": -0.31, "HSE06-D3(BJ)": -0.42, "rev-vdW-DF2": -0.44, "RPBE": -0.35, "ωB97M-V": -0.36}, {"member": "α-quartz SiO₂(0001) with 9.7 geminal silanols per nm²; site 1; (*O)₂SiF₂; bond to *O (a back bond)", "note": "It's to the lowest product found. The path's own is -0.35 eV in r²SCAN+rVV10. ", "r²SCAN+rVV10": -0.46, "CCSD(T) on a cluster": -0.34, "HSE06-D3(BJ)": -0.33, "rev-vdW-DF2": -0.36, "RPBE": 0.05, "ωB97M-V": -0.41}], "agreement": {"margin": 0.03, "all methods but CCSD(T) on a cluster and RPBE": {"on_each_member's_sign": {"agree": 2, "disagree": 0}, "on_each_pair's_order": {"agree": 0, "disagree": 1}}, "all methods": {"on_each_member's_sign": {"agree": 1, "disagree": 1}, "on_each_pair's_order": {"agree": 0, "disagree": 1}}, "HSE06-D3(BJ) against r²SCAN+rVV10": {"on_each_member's_sign": {"agree": 2, "disagree": 0}, "on_each_pair's_order": {"agree": 0, "disagree": 1}, "mean_difference": 0.055, "mean_absolute_difference_as_percent_of_the_mean_size": 17.4, "mean_absolute_difference_in_changes_between_members_as_percent_of_their_mean_size": 250.0}, "rev-vdW-DF2 against r²SCAN+rVV10": {"on_each_member's_sign": {"agree": 2, "disagree": 0}, "on_each_pair's_order": {"agree": 0, "disagree": 1}, "mean_difference": 0.03, "mean_absolute_difference_as_percent_of_the_mean_size": 16.3, "mean_absolute_difference_in_changes_between_members_as_percent_of_their_mean_size": 233.3}, "ωB97M-V against r²SCAN+rVV10": {"on_each_member's_sign": {"agree": 2, "disagree": 0}, "on_each_pair's_order": {"agree": 1, "disagree": 0}, "mean_difference": 0.045, "mean_absolute_difference_as_percent_of_the_mean_size": 10.5, "mean_absolute_difference_in_changes_between_members_as_percent_of_their_mean_size": 16.7}, "CCSD(T) on a cluster against r²SCAN+rVV10": {"on_each_member's_sign": {"agree": 2, "disagree": 0}, "on_each_pair's_order": {"agree": 0, "disagree": 0, "too_close_to_tell": 1}, "mean_difference": 0.105, "mean_absolute_difference_as_percent_of_the_mean_size": 24.4, "mean_absolute_difference_in_changes_between_members_as_percent_of_their_mean_size": 50.0}, "RPBE against r²SCAN+rVV10": {"on_each_member's_sign": {"agree": 1, "disagree": 1}, "on_each_pair's_order": {"agree": 0, "disagree": 1}, "mean_difference": 0.28, "mean_absolute_difference_as_percent_of_the_mean_size": 65.1, "mean_absolute_difference_in_changes_between_members_as_percent_of_their_mean_size": 766.7}}}]}